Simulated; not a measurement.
{"formula": "LaSc2Cu", "space_group": "P4/mmm", "property": "Bader charges", "method": {"name": "r²SCAN, with Bader's analysis of the density", "program": "our DFT code", "known_error": "In our tests on over 100 crystals, our DFT code's and VASP's mean charges of an element differed by 0.01 e in the median, and by about 0.3 e at most, in perchlorates, where our DFT code's match a calculation with all the electrons."}, "notes": ["A Bader charge is not an oxidation state: in a salt it's usually smaller, and in an alloy it also counts how the atoms share the space.", "Our own script averages the atoms' charges, and gives any maximum of the density on a bond between two like atoms of a non-metal or metalloid to those atoms.", "Electrons between the atoms, as in an electride, count as an atom's unless the density has a maximum there."], "values": {"mean_charges_e": {"La": -0.22, "Sc": 1.1, "Cu": -1.99}, "mean_basin_volumes_Å3": {"La": 35.2, "Sc": 16.2, "Cu": 27.3}}, "structure": {"cell": {"a": 3.313, "c": 8.651}, "sites": [["La", "1a", 0, 0, 0], ["Sc", "2h", 0.5, 0.5, 0.3215], ["Cu", "1b", 0, 0, 0.5]], "relaxed_in": "r²SCAN", "starting_structure": "a calculated one from the Alexandria database"}, "ground_state": {"method": "r²SCAN", "program": "our DFT code", "energy_above_hull_meV_per_atom": 97, "magnetic_order": "none"}, "run_times": {"this_property": ["Our DFT code, r²SCAN single point with Bader charges (4 atoms, 2,250 k-points): 33 s on 4 vCPUs (Intel Xeon)."]}}